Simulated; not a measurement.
{"formula": "Ca2AgZn", "space_group": "P4/mmm", "property": "relaxed structure and formation energy", "method": {"name": "r²SCAN", "program": "dft", "known_error": "On alloys and other crystals with few anions or none in our tests, it missed measured formation enthalpies by 0.05 eV per atom and volumes by 1.5% on average. Its competing phases and elements may have used any of our builds. Put on one zero, their energies agreed within 0.13 meV per atom in nine of ten, but about one magnetic run in fifty ended in another state."}, "notes": ["A learned potential took the relaxation's first steps, and DFT finished it. No distortion of lower symmetry was looked for, except any that an order of spins or orbitals brings, so the crystal may be unstable against one.", "The hull is built from a list of measured and predicted phases of these elements, in the same method. Most of those were relaxed by a learned potential and then loosely by DFT, which in a few left the potential's cell as it was.", "In our tests the cohesive energies of 22 transition metals missed by 0.4 eV per atom on average, and a compound carries its elements' errors in proportion.", "The states at the Fermi level are averaged over about 0.1 eV.", "The formation energy is relative to fcc Ca, fcc Ag and hcp Zn."], "structure": {"cell": {"a": 5.195, "c": 3.662}, "sites": [["Ca", "2e", 0, 0.5, 0.5], ["Ag", "1a", 0, 0, 0], ["Zn", "1c", 0.5, 0.5, 0]], "relaxed_in": "r²SCAN", "before_relaxation": {"source": "a calculated one from the Alexandria database", "space_group": "P4/mmm", "cell": {"a": 5.26, "c": 3.651}, "sites": [["Ca", "2e", 0, 0.5, 0.5], ["Ag", "1a", 0, 0, 0], ["Zn", "1c", 0.5, 0.5, 0]]}}, "values": {"formation_energy_eV_per_atom": -0.245, "energy_above_hull_meV_per_atom": 41, "cohesive_energy_eV_per_atom": 2.37, "band_gap_eV": 0.0, "states_at_fermi_level_per_eV_per_atom": 0.71, "unenhanced_sommerfeld_coefficient_mJ_per_K2_per_mol_of_atoms": 1.67, "density_g_per_cm3": 4.26, "volume_Å3_per_atom": 24.7, "magnetic_order": "none", "dimensions_of_bonding": 3, "is_polar": false, "nearest_neighbours_Å": {"Ca–Ag": 3.18, "Ca–Zn": 3.18}, "neighbours": {"Ca": "4 Ag at 3.18 Å, 4 Zn at 3.18 Å and 6 Ca (2 at 3.66 and 4 at 3.67 Å)", "Ag": "8 Ca at 3.18 Å, 2 Ag at 3.66 Å and 4 Zn at 3.67 Å", "Zn": "8 Ca at 3.18 Å [cube]"}, "shortest_distances_of_other_pairs_Å": {"Zn–Zn": 3.66}, "lowest_mixture_of_other_formulas": [{"formula": "Ca5Ag3", "space_group": "I4/mcm", "share_of_atoms": 0.5, "formation_energy_eV_per_atom": -0.257, "structure_is_from": "the Materials Project"}, {"formula": "CaZn2", "space_group": "Imma", "share_of_atoms": 0.375, "formation_energy_eV_per_atom": -0.318, "structure_is_from": "the Materials Project"}, {"formula": "CaAg", "space_group": "Cmcm", "share_of_atoms": 0.125, "formation_energy_eV_per_atom": -0.306, "structure_is_from": "the Materials Project"}], "energy_above_that_mixture_meV_per_atom": 41}, "notes_on_the_results": {"notes": ["Another structure of this formula, one from OQMD in space group Amm2, lies 29 meV per atom below the crystal. That structure has a formation energy of −0.274 eV per atom and 26.5 Å³ per atom, and is listed with 4 atoms in its primitive cell. On its own mesh of k-points, that structure's gap is zero in r²SCAN.", "No lower state came from starting with parallel or opposed spins."]}, "run_times": {"relaxation_and_ground_state": ["The learned potential PET-MAD, first guess at the structure, which DFT may not use (4 atoms): 11 s on 4 vCPUs (AMD EPYC).", "r²SCAN single point, 11 runs: from 7 s (4 atoms, 300 k-points, light settings) to 43 s (8 atoms, 160 k-points, spin-polarised, light settings) on 4 vCPUs (Intel Xeon), summing to 3.1 min.", "r²SCAN relaxation (4 atoms, 350 k-points, 4 steps): 10 s on 4 vCPUs (Intel Xeon).", "r²SCAN relaxation (4 atoms, 2,106 k-points, 4 steps): 16 s on 16 vCPUs (Intel Xeon).", "r²SCAN single point with band energies (4 atoms, 432 k-points, bands at 213 k-points): 14 s on 4 vCPUs (Intel Xeon).", "Together these used 19 vCPU-minutes."]}}